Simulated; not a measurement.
{"formula": "Cs2P3Se6", "space_group": "P2_1/c", "property": "refractive index and optical absorption", "method": {"name": "r²SCAN+rVV10 by independent particles, moved to HSE06's gap, without excitons, local fields, phonons or spin–orbit coupling", "program": "dft", "known_error": "In our tests on 54 crystals with direct gaps over 1.2 eV, it missed the refractive index measured below the gap by 3% on average, while Abbe numbers were about a quarter too high, and absorption near the edge was often only half the measured."}, "notes": ["Local fields, which are strong in a molecule or a molecular ion, would lower the index most along its bonds, and can halve the birefringence.", "The onsets share the error of HSE06's gap. In our tests on 150 semiconductors to which it gave 1 to 4 eV, HSE06 missed the measured gap by 0.3 eV on average, and was up to about 1 eV too narrow in ionic ones.", "The remaining notes are on the crystal's structure and ground state.", "The gap in r²SCAN+rVV10 is typically 20 to 30% too narrow, by our tests."], "structure": {"cell": {"a": 10.903, "b": 10.611, "c": 15.117, "beta": 126.82}, "sites": [["Cs", "4e", 0.1538, 0.5016, 0.1781], ["Cs", "4e", 0.2567, 0.5005, 0.7461], ["P", "4e", 0.1355, 0.701, 0.4419], ["P", "4e", 0.3527, 0.6815, 0.0572], ["P", "4e", 0.4953, 0.5492, 0.5631], ["Se", "4e", 0.0022, 0.2126, 1.0006], ["Se", "4e", 0.0257, 0.7482, 0.2724], ["Se", "4e", 0.2419, 0.5003, 0.4821], ["Se", "4e", 0.2973, 0.0114, 0.5097], ["Se", "4e", 0.4621, 0.7354, 0.2249], ["Se", "4e", 0.4863, 0.7444, 0.4948]], "relaxed_in": "r²SCAN+rVV10", "starting_structure": "a measured one from the Crystallography Open Database"}, "values": {"refractive_index_at_long_wavelengths": 2.35, "electronic_permittivity": 5.51, "refractive_index_at_589_nm": 2.57, "refractive_index_at_589_nm_by_polarisation": {"at 61° from c": 2.44, "along b": 2.61, "at 24° from a": 2.65}, "birefringence_at_long_wavelengths": 0.158, "birefringence_at_589_nm": 0.214, "abbe_number": null, "onset_of_direct_absorption_at_1_per_μm_eV": 2.47, "onset_above_band_gap_eV": 0.27, "onset_of_direct_absorption_at_10_per_μm_eV": 2.87, "direct_absorption_at_589_nm_per_μm": 0, "efficiency_of_an_ideal_solar_cell_0.5_μm_thick_by_direct_absorption_percent": 12.6}, "ground_state": {"method": "r²SCAN+rVV10", "program": "dft", "energy_above_hull_meV_per_atom": 0, "magnetic_order": "none"}, "notes_on_the_results": {"notes": ["Every transition is moved up by 0.58 eV, which makes the least direct gap 2.27 eV, as in HSE06. The band gap in HSE06 is 2.20 eV, and without phonons nothing is absorbed between the two.", "The transition across r²SCAN+rVV10's least direct gap, at Γ, is weak: its Kane energy 2|p|²/m is 0.11 eV, as a mean over polarisations. The first transition at that point whose mean Kane energy is 1 eV or more lies 0.66 eV higher.", "Some polarisation reaches 1 per μm at 2.35 eV, and at 2.58 eV all of them do, a spread of 0.23 eV. The first polarisation lies nearly perpendicular to the ab plane and the last at 18° from a, 77° apart.", "Up to 9 eV, the mean ε₂, smoothed by 0.1 eV, has peaks of 5.2 at 4.9 eV and 7.0 at 7.4 eV.", "The mean index rises by 0.2988 from 656 to 486 nm, for an Abbe number of 5.3, which doesn't count, since the crystal absorbs at or near those wavelengths.", "Sunlight (AM1.5G) offers 10.6 mA/cm² above the band gap of 2.20 eV, of which a film 500 nm thick on a mirror, with no reflection at its front, absorbs 7.2 by direct transitions. With only the radiative loss of a perfect absorber with that gap, a film's efficiency would be 12.6%."]}, "run_times": {"this_property": ["HSE06 single point with band energies (44 atoms, 4 k-points, bands at 4 k-points): 72 s on 32 vCPUs (Intel Xeon).", "r²SCAN+rVV10 single point with independent-particle optics (44 atoms, 18 k-points, 499 bands, k·p interpolation between the k-points): 3.5 min on 16 vCPUs (Intel Xeon).", "r²SCAN+rVV10 single point with independent-particle optics (44 atoms, 18 k-points, 1 k-point for the optics, 84 empty bands): 2.4 min on 16 vCPUs (Intel Xeon).", "Together these used 2.2 vCPU-hours."]}}